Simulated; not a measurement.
{"formula": "Ag2FeSiS4", "space_group": "Pc", "property": "refractive index and optical absorption", "method": {"name": "r²SCAN by independent particles, moved to HSE06's gap, without excitons, local fields, phonons or spin–orbit coupling", "program": "dft", "known_error": "We have no test on magnets, and in our tests on 54 other crystals with direct gaps over 1.2 eV, it missed the refractive index measured below the gap by 3% on average."}, "notes": ["HSE06 can open a false gap in a magnetic chalcogenide, pnictide or intermetallic compound of V, Cr, Fe, Co or Ni that is really a metal, or make a real gap far too wide: in one of our tests three times the measured one.", "The onsets share the error of HSE06's gap. In our tests on 44 magnetic insulators of 3d metals, HSE06 missed the measured gap, mostly an edge of absorption, by 0.7 eV on average, and was usually too wide.", "The remaining notes are on the crystal's structure and ground state.", "r²SCAN can choose the wrong magnetic order, or give one to a crystal that really has none."], "caution": "Some of these results are doubtful; see the notes after them.", "values": {"refractive_index_at_long_wavelengths": 2.3, "electronic_permittivity": 5.31, "refractive_index_at_589_nm": 2.4, "refractive_index_at_589_nm_by_polarisation": {"along b": 2.38, "along a": 2.41, "perpendicular to the ab plane": 2.43}, "birefringence_at_long_wavelengths": 0.045, "birefringence_at_589_nm": 0.051, "abbe_number": 15, "onset_of_direct_absorption_at_1_per_μm_eV": 2.93, "onset_above_band_gap_eV": 0.12, "onset_of_direct_absorption_at_10_per_μm_eV": 3.3, "direct_absorption_at_589_nm_per_μm": 0, "efficiency_of_an_ideal_solar_cell_0.5_μm_thick_by_direct_absorption_percent": 4.6}, "structure": {"cell": {"a": 6.436, "b": 6.607, "c": 10.084, "beta": 129.01}, "sites": [["Ag", "2a", 0, 0.1489, 0], ["Ag", "2a", 0.2359, 0.3214, 0.7452], ["Fe", "2a", 0.7458, 0.3178, 0.2396], ["Si", "2a", 0.5008, 0.1857, 0.4935], ["S", "2a", 0.1523, 0.1983, 0.4767], ["S", "2a", 0.4116, 0.3171, 0.2694], ["S", "2a", 0.6124, 0.1237, 0.0062], ["S", "2a", 0.8211, 0.3405, 0.7203]], "relaxed_in": "r²SCAN", "starting_structure": "a calculated one from the Materials Project"}, "ground_state": {"method": "r²SCAN", "program": "dft", "energy_above_hull_meV_per_atom": 6, "magnetic_order": "antiferromagnetic"}, "notes_on_the_results": {"notes": ["Every transition is moved up by 2.05 eV, which makes the least direct gap 2.90 eV, as in HSE06. The band gap in HSE06 is 2.81 eV, and without phonons nothing is absorbed between the two.", "The transition across r²SCAN's least direct gap is weak: its Kane energy 2|p|²/m is 0.01 eV, as a mean over polarisations. That is summed over the 2 transitions within about 0.03 eV of the lowest. The first transition at that point whose mean Kane energy is 1 eV or more lies 2.38 eV higher.", "The polarisations' onsets lie close together: their spread, from where one reaches 1 per μm to where all do, is 0.08 eV.", "Up to 10 eV, the mean ε₂, smoothed, has peaks of 1.1 at 3.3 eV and 7.2 at 7.4 eV.", "Sunlight (AM1.5G) offers 3.0 mA/cm² above the band gap of 2.81 eV, of which a film 500 nm thick on a mirror, with no reflection at its front, absorbs 2.0. With only the radiative loss of a perfect absorber with that gap, a film's efficiency would be 4.6%. That is as uncertain as the absorption near the edge.", "The shift exceeds the gap that it corrects, so the strength of the absorption near the edge is uncertain. Where that absorption is strong, the index is uncertain too, even at long wavelengths. In a magnet one shift for all transitions is crude, and those within an ion's own shell, which colour many such crystals, are missing.", "The remaining notes are on the crystal's structure and ground state.", "Without a U, the gap in r²SCAN of a compound with moments on an open d shell can be several times too narrow."]}, "run_times": {"this_property": ["HSE06 single point with band energies (32 atoms, 12 k-points, bands at 4 k-points, spin-polarised): 9.1 min on 32 vCPUs (AMD EPYC).", "r²SCAN single point with independent-particle optics, 2 runs (32 atoms, 54 k-points, spin-polarised): 2.8 min (1 k-point for the optics, 65 empty bands) and 48 min (147 empty bands) on 16 vCPUs (AMD EPYC).", "Together these used 18 vCPU-hours."]}}